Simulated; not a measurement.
{"step": "SiH2F* → SiH2* + F*", "face": "IrSi(011)", "about": "Part of a network of reactions for the thermal atomic layer deposition of IrSi on itself. The slab was cut from the crystal at rev-vdW-DF2's lattice (a = 5.556, b = 3.295, c = 6.265 Å), and is 7.4 Å thick, with its lowest 50% of atoms held and Si outermost. In rev-vdW-DF2 it had the lowest surface energy, by only 1 to 3%, of 38 endings of 9 low-index faces that aren't polar, each in its smallest cell, at chemical potentials midway between those of the film's equilibria with its two neighbouring solids. In rev-vdW-DF2's tests of this slab with Cl, CO and an adatom, a finer k-mesh than the energies' moved an energy of adsorption by up to 0.03 eV (1.6%), and more held layers by 0.07 eV (4.1%), where the percentages are of those energies' mean size.", "method": "Plane-wave PAW DFT in our DFT code. rev-vdW-DF2 made the structures and vibrations, from starts that learned potentials proposed, and r²SCAN+rVV10, optB88-vdW and RPBE are single points on those structures. optB88-vdW is close kin to rev-vdW-DF2, so their agreement shows little, and RPBE has no dispersion, so it binds large fragments too weakly. A star marks what is adsorbed. Each fragment is alone in its cell on a clean face, where a film that grows is crowded and rough. Energies are electronic, with no zero-point energy unless they say so. The slab is Ir48Si48, with its lowest 48 atoms held, in a cell of 1.57 nm² by 22.5 Å, with a dipole correction. Its k-mesh is 2×2 shifted for structures and 2×2 shifted for energies, which are extrapolated from a Gaussian smearing of 0.2 eV. Each energy had a search for lower electronic states. rev-vdW-DF2's also tested for a magnet, and the other methods have spin only where it found one. Wavenumbers are with the slab held still, so by the reduced mass the stretch of a bond to one of its atoms is too low, by up to about half where that atom is much the lighter. Reactants and products are each at their lowest found, and apart, from runs that aren't among those timed here. Atoms count as bonded within 1.22 times the sum of their covalent radii plus 0.1 Å, and hollows of different stacking aren't told apart.", "search": "The learned potential PET-MAD began 18 scans and 40 guesses with the bonds half made, and refined the lowest, which it also tried at 24 other places. Another learned potential climbed from 32 copies of the lowest tops. DFT tried 2 of the lowest paths, and a lower one may exist. Moves between sites and conformers are taken to be faster than the step. One calculator jumped between all these structures, which is the likely cause of any warning on its trajectory's energy.", "known_errors": ["Against 15 barriers of small molecules on Ru, Rh, Ir and NiAl, derived from measurements (three are those of functionals that match molecular beams, one of them RPBE), the mean absolute error was 0.41 eV (46% of the mean size) in rev-vdW-DF2, 0.50 (55%) in r²SCAN+rVV10, 0.35 (39%) in optB88-vdW and 0.16 (18%) in RPBE. On average rev-vdW-DF2 put the 7 from the gas 0.56 eV (77%) too low, the 5 splittings on the surface 0.29 eV (31%) too low and the 3 recombinations 0.28 eV (22%) too high. In rev-vdW-DF2, 29 differences between them of over 0.2 eV (0.87 on average) were 58% off, and 86% had the right sign. So rev-vdW-DF2 missed our pass mark (0.2 eV and 25%, with differences under 50% off and 85% right in sign). RPBE met it. Trends between faces are barely tested. No measured case had a halogen, a precursor or a large ligand, or was on Mo or a silicide.", "A random 162 steps were searched again on PET-MAD alone, about three times as hard and from another seed. In rev-vdW-DF2 its top was over 0.1 eV lower (about 14% of a typical barrier) in 24, and that much higher in 11. Only 10 of the lower ones were converged saddles that lead to the products, and those were at most 0.5 eV lower.", "As a test of the program alone, VASP made r²SCAN+rVV10 single points on the same structures for 1099 steps of smaller fragments without spin. Its barriers differed from our DFT code's by a mean 0.004 eV (0.6% of their mean size), and by at most 0.03."], "outcome": "The top is a saddle that was converged on DFT's forces, with a negative curvature along its mode. DFT relaxations from its two sides gave the structures before and after it. Those could stop at 0.05 eV/Å, so either may be a shelf and no true minimum.", "top_above_the_reactants_eV": {"rev-vdW-DF2": 0.32, "r²SCAN+rVV10": 0.36, "optB88-vdW": 0.3, "RPBE": 0.43, "range": "0.13 eV, 37% of their mean size (0.06 eV without RPBE)"}, "reaction_energy_eV": {"rev-vdW-DF2": -0.31, "r²SCAN+rVV10": -0.37, "optB88-vdW": -0.33, "RPBE": -0.29, "range": "0.08 eV, 25% of their mean size (0.06 eV without RPBE)", "signs": "agree"}, "rates": {"about": "By transition-state theory, at kT/h over the highest in free energy of the top and the two sides, with no tunnelling, diffusion or count of equivalent paths. Where two fragments meet, a constant is per site, and is to be multiplied by both coverages. The adsorbate's atoms vibrate harmonically on a rigid slab, with imaginary modes and those under 50 cm⁻¹ raised to that, which understates the entropy of what is loosely bound.", "°C": [200, 300, 400], "forward": {"rev-vdW-DF2_zero_point_change_to_the_top_eV": -0.01, "rev-vdW-DF2_prefactor_over_the_top_at_300_°C_per_s": "3.2e+12", "log10_rate_constant_per_s": {"rev-vdW-DF2": [9.2, 9.8, 10.2], "r²SCAN+rVV10": [8.8, 9.4, 9.9], "optB88-vdW": [9.4, 10.0, 10.4], "RPBE": [8.0, 8.8, 9.4], "range": [1.4, 1.2, 1.0], "range_without_RPBE": [0.6, 0.6, 0.5]}}, "backward": {"rev-vdW-DF2_zero_point_change_to_the_top_eV": -0.02, "rev-vdW-DF2_prefactor_over_the_top_at_300_°C_per_s": "3.0e+12", "log10_rate_constant_per_s": {"rev-vdW-DF2": [5.9, 7.0, 7.9], "r²SCAN+rVV10": [4.9, 6.2, 7.2], "optB88-vdW": [5.9, 7.1, 7.9], "RPBE": [5.0, 6.3, 7.3], "range": [1.0, 0.9, 0.7], "range_without_RPBE": [1.0, 0.9, 0.7]}}}, "in_rev-vdW-DF2": {"apart": {"SiH2F*": "Si to 2 Ir; H to 1 Ir", "F*": "F to 1 Si", "SiH2*": "Si to 2 Ir"}, "along_the_path": {"before": {"eV_against_the_top_on_the_structures_mesh": -0.3, "parting_F1–Si2_Å": 1.63, "bonded": "Si to 2 Ir; H to 1 Ir"}, "top": {"eV_against_the_top_on_the_structures_mesh": 0.0, "parting_F1–Si2_Å": 1.86, "bonded": "F to 1 Si; Si to 2 Ir and 1 Si"}, "after": {"eV_against_the_top_on_the_structures_mesh": -0.65, "parting_F1–Si2_Å": 3.29, "bonded": "F to 1 Si; Si to 2 Ir"}}, "at_the_top": {"bonds_to_the_slab_Å": {"F1–Si(s)": [1.89], "Si2–Ir(s)": [2.31, 2.7], "Si2–Si(s)": [2.81]}, "own_bonds_Å": {"F1–Si2": 1.86, "Si2–H3": 1.49, "Si2–H4": 1.51}, "bader_charge_e": 0.16, "bader_charges_e": {"F1": -0.89, "Si2": 2.3, "H3": -0.64, "H4": -0.61}, "work_function_eV": {"clean": 4.95, "with_it": 4.84}, "d_band_centre_of_the_bonded_atoms_when_clean_eV": -2.1, "largest_move_of_a_slab_atom_Å": 0.12, "wavenumbers_cm-1": "41 123 160 203 286 427 436 609 742 901 2016 2158", "structure_Å": "F1 0.00 0.00 1.83; Si2 1.75 0.45 1.39; H3 2.08 1.40 2.49; H4 2.32 -0.89 1.78; Si(s) -0.70 0.03 0.07; Ir(s) 1.27 1.20 -0.75; Ir(s) 3.31 -0.70 -0.48"}}, "doubts": ["Some of these results are doubtful; see the notes after them."], "notes_on_the_results": {"doubts": ["On a rigid slab the saddle has no imaginary mode, so its lowest one is left out of the rates."]}, "run_times": ["a search for a fragment's poses with the learned potential PET-MAD (100 atoms): 135 s on 16 vCPUs (AMD EPYC).", "a search for a step's saddles with the learned potential PET-MAD (100 atoms): 946 s on 16 vCPUs (AMD EPYC).", "rev-vdW-DF2 search for a saddle and its ends in our DFT code, with the learned potential PET-MAD choosing the steps (100 atoms): 1,406 s on 16 vCPUs (Intel Xeon).", "rev-vdW-DF2 relaxation of a slab in our DFT code (96 atoms): 55 s on 16 vCPUs (AMD EPYC).", "rev-vdW-DF2 single point on a slab in our DFT code, with a search for lower electronic states, 3 runs (96 to 100 atoms): 24 to 647 s each on 16 vCPUs (AMD EPYC, Intel Xeon).", "r²SCAN+rVV10 single point on a slab in our DFT code, with a search for lower electronic states, 2 runs (96 to 100 atoms): 115 to 126 s each on 16 vCPUs (AMD EPYC).", "optB88-vdW single point on a slab in our DFT code, with a search for lower electronic states, 2 runs (96 to 100 atoms): 24 to 39 s each on 16 vCPUs (AMD EPYC).", "RPBE single point on a slab in our DFT code, with a search for lower electronic states, 2 runs (96 to 100 atoms): 22 to 26 s each on 16 vCPUs (AMD EPYC).", "searches for saddles and their ends with a learned potential, and not DFT (100 atoms): 21 s on one shared H100.", "rev-vdW-DF2 force constants of an adsorbate by finite differences in our DFT code (100 atoms): 442 s on 16 vCPUs (AMD EPYC)."]}